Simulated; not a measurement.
{"formula": "ZnSiN2", "space_group": "Pna2_1", "property": "doping limits", "method": {"name": "r²SCAN supercells of the charged native defects, at one k-point, corrected for their size, and set against HSE06's band edges, with the energies of some that come near setting a limit from a larger supercell of 160 atoms", "program": "VASP 6.6.1, with our DFT code for the band edges and the permittivity, and pydefect 0.10.1 for the correction", "known_error": "Where two crystals' limits differed by 0.75 eV or more, the one with the lower value had reached the higher measured carrier density in 26 of 26 p-type pairs, mostly against three oxides, and 36 of 47 n-type ones, and in wide gaps the limits can be too hopeful by 0.7 eV or more."}, "notes": ["The limits are from vacancies of Zn, Si and N; interstitial Zn, Si and N; the antisites N on Zn, N on Si, Zn on N, Si on N, Si on Zn and Zn on Si. Net charges are in brackets, with any spin. With its electrons paired, each is taken at its usual charges, or, if it has none, at growing charges of both signs, up to one that is too great for it, and beyond 4 only as far as its ions' full charges lead. Unpaired electrons are tried where one of those states has a level for them. A listed state needn't be the defect's stable one anywhere in the gap, and at a high charge may include carriers that the host traps beside it. The supercell has 64 atoms, and its images lie 9.6 Å apart. There, at one mean-value k-point, away from Γ, VASP relaxed 182 defect structures with PBEsol, and then, with r²SCAN, each defect's best at each charge that it held. A relaxation stops, often at its first step in the second functional, once it is predicted to gain under 4 meV more in the first or 8 meV in the second, and that gain is counted. One that runs out of steps may have up to 50 meV left. The size correction (after Kumagai and Oba) uses a static permittivity of 9.0 to 9.8 by axis.", "A limit is the Fermi level at which the first of these native defects costs nothing, and says nothing of whether a dopant dissolves or is shallow.", "The remaining notes are on the crystal's structure and ground state.", "The gap in r²SCAN is typically 20 to 30% too narrow, by our tests."], "structure": {"cell": {"a": 5.235, "b": 6.254, "c": 5.022}, "sites": [["Zn", "4a", 0.0836, 0.1245, 0], ["Si", "4a", 0.0727, 0.6251, 0.001], ["N", "4a", 0.0555, 0.5988, 0.3469], ["N", "4a", 0.1077, 0.1519, 0.4055]], "relaxed_in": "r²SCAN", "starting_structure": "a calculated one from the Materials Project"}, "values": {"host_band_gap_eV": 4.85, "p_type_limit_above_valence_band_eV": 1.45, "n_type_limit_below_conduction_band_eV": 0.75, "growth_for_these_limits": "the best for each doping"}, "ground_state": {"method": "r²SCAN", "program": "our DFT code", "energy_above_hull_meV_per_atom": 0, "magnetic_order": "none"}, "notes_on_the_results": {"notes": ["Aligned by the mean electrostatic potential, HSE06's valence-band top lies 0.70 eV below r²SCAN's, and its conduction-band bottom 0.24 eV above r²SCAN's, whose gap is 3.91 eV with the supercell's settings. The chemical potentials are bounded by the crystal's competing phases, calculated in our DFT code with r²SCAN at 0 K, and by N₂ at 1000 K and 1 bar, with free energies from CODATA and the NIST-JANAF tables. Any lower form of its own formula is ignored.", "With r²SCAN, VASP also relaxed the defects that come within 0.2 eV of setting a limit in a larger supercell, of 160 atoms whose images lie 12.5 Å apart, and corrected them likewise. That changed their energies by +0.01 eV for Si on Zn (2+) and 0.00 eV for the Zn vacancy (2−). The results include those changes, while the structures and the other defects' energies are the first cell's. The first cell alone gave a p-type limit of 1.45 eV and an n-type limit of 0.75 eV. In our tests, doubling the cell once more moved such defects' pinning levels by 0.03 eV on average, either way, and by 0.16 at most.", "p-type limit: 1.45 eV, counted from the valence-band top into the gap. With the Fermi level there, Si on Zn (2+) costs nothing. This is in the growth that favours p-type doping most, with chemical potentials, counted from the elements at 0 K, of 0.00 eV for Zn, −1.81 eV for Si and −1.03 eV for N, in equilibrium with N₂ gas at 1000 K and 1 bar and elemental Zn.", "In that growth, with the Fermi level at the valence-band top, the formation energies, in the order in which the donors would pin it, are −2.89 eV for Si on Zn (2+), −0.93 eV for the N vacancy (3+), −0.03 eV for the N vacancy (2+, spin 1/2), 0.04 eV for Zn on N (3+), 0.41 eV for Zn on N (4+, spin 1/2), 0.62 eV for Zn on N (5+), 0.31 eV for interstitial Zn (2+), 0.64 eV for interstitial Si (4+), 1.47 eV for Si on N (5+), 2.72 eV for Si on N (4+, spin 1/2), 4.24 eV for Si on N (6+, spin 1/2), 5.27 eV for Si on N (7+), 0.83 eV for the N vacancy (+), 2.69 eV for interstitial Si (3+, spin 1/2), 3.08 eV for interstitial N (3+), 2.08 eV for Zn on N (2+, spin 1/2), 3.90 eV for Si on N (3+, spin 1), 2.90 eV for interstitial N (2+, spin 1/2), 5.87 eV for N on Zn (4+, spin 1/2), 5.60 eV for N on Zn (3+), 4.80 eV for Si on N (2+, spin 3/2), 7.50 eV for N on Si (3+), 5.24 eV for N on Zn (2+, spin 1/2), 5.76 eV for N on Si (2+, spin 1/2), 3.85 eV for interstitial N (+, spin 1), 3.97 eV for interstitial Zn (+, spin 1/2), 4.62 eV for Zn on N (+), 5.93 eV for Si on N (+, spin 1), 6.44 eV for N on Zn (+) and 6.88 eV for N on Si (+). Where a defect costs more at a greater charge, by these energies it never takes that charge with the Fermi level in the gap. For a lower form of interstitial Si (4+) there is only a rough estimate from PBEsol, by which it would pin the Fermi level later. Si on Zn (2+) has 4 N at 1.80 to 1.83 Å, where Zn had 4 N at 2.04 Å.", "n-type limit: 0.75 eV, counted from the conduction-band bottom into the gap. With the Fermi level there, the Zn vacancy (2−) costs nothing. This is in the growth that favours n-type doping most, with chemical potentials, counted from the elements at 0 K, of 0.00 eV for Zn, −1.24 eV for Si and −1.31 eV for N, in equilibrium with elemental Zn and solid Si₃N₄ from the Materials Project.", "In that growth, with the Fermi level at the conduction-band bottom, the formation energies, in the order in which the acceptors would pin it, are −1.49 eV for the Zn vacancy (2−), −0.69 eV for Zn on Si (2−), 2.12 eV for the Si vacancy (4−), 4.37 eV for N on Zn (5−), 3.13 eV for the Si vacancy (3−, spin 1/2), 3.34 eV for the N vacancy (3−), 4.91 eV for N on Zn (4−, spin 1/2), 3.92 eV for N on Zn (3−), 4.13 eV for interstitial N (3−), 3.12 eV for the N vacancy (2−, spin 1/2), 1.64 eV for the Zn vacancy (−, spin 1/2), 10.38 eV for N on Si (6−, spin 1/2), 12.31 eV for N on Si (7−), 7.44 eV for N on Si (4−, spin 1/2), 9.71 eV for N on Si (5−), 2.09 eV for Zn on Si (−, spin 1/2), 6.42 eV for Zn on N (3−), 6.74 eV for Si on N (3−), 4.55 eV for interstitial N (2−, spin 1/2), 4.84 eV for N on Zn (2−, spin 1/2), 7.89 eV for N on Si (3−), 6.26 eV for Zn on N (2−, spin 1/2), 3.14 eV for the N vacancy (−), 7.60 eV for N on Si (2−, spin 1/2), 4.32 eV for interstitial N (−), 5.05 eV for Si on N (−), 5.70 eV for N on Zn (−, spin 1), 6.70 eV for Zn on N (−, spin 1) and 8.51 eV for N on Si (−). Where a defect costs more at a greater charge, by these energies it never takes that charge with the Fermi level in the gap. Around the Zn vacancy (2−), its 4 nearest N (at first 2.04 Å away) move about 0.1 Å outwards.", "HSE06 often falls short in a gap this wide. DD-RSH-CAM, a hybrid whose exact exchange follows the crystal's screening in r²SCAN, puts the band edges 5.6 eV apart, by our DFT code and without spin–orbit coupling. With its edges in place of HSE06's, the same defects would give a p-type limit of 1.98 eV and an n-type limit of 0.91 eV. In our tests on four oxides and nitrides, published n-type limits lay within about 0.2 eV of DD-RSH-CAM's, and three p-type ones between the two hybrids'.", "Si on N (2−) is left out, since it doesn't hold that charge here, and gives electrons to the conduction band or to distant atoms. Whether a defect holds a charge was tested only in PBEsol or r²SCAN, so a state that is left out might be held with the Fermi level between r²SCAN's band edge and HSE06's. A hole or an electron in a wide orbital that is made of a band's own states is taken to move with that band's edge from r²SCAN to HSE06. The formation energies above include that change, which is 1.41 eV for N on Si (3+)."]}, "run_times": {"this_property": ["Our DFT code, r²SCAN single point (16 atoms, 72 k-points): 8 s on 4 vCPUs (Intel Xeon 6975P-C).", "Our DFT code, HSE06 single point with band energies (16 atoms, 36 k-points, bands at 8 k-points): 66 s on 16 vCPUs (AMD EPYC).", "Our DFT code, r²SCAN single point with band energies (16 atoms, 108 k-points, bands at 4 k-points): 10 s on 4 vCPUs (AMD EPYC).", "Our DFT code, r²SCAN DFPT Γ-point phonons, permittivity and Born charges with their ground state (16 atoms, 72 k-points, further k-points of its own for the field's response): 4 s on one H100 GPU.", "pydefect, finite-size charge corrections, 249 runs: 2 to 4 s each on 4 vCPUs, summing to 9.0 min.", "Our DFT code, r²SCAN DFPT permittivity and Born charges with their ground state (16 atoms, 72 k-points, further k-points of its own for the field's response): 11 s on 16 vCPUs (AMD EPYC).", "Our DFT code, RPA@r²SCAN dielectric matrix at one q-point with its ground state (16 atoms, 4 k-points, 686 empty bands, 150 eV screening cutoff): 15 s on 16 vCPUs (AMD EPYC).", "Our DFT code, DD-RSH-CAM single point (16 atoms, 36 k-points): 24 s on 16 vCPUs (AMD EPYC).", "Our DFT code, DD-RSH-CAM's screened stand-in single point with band energies (16 atoms, 36 k-points, bands at 8 k-points): 1.9 min on 16 vCPUs (Intel Xeon).", "Its runs, timed or not, include those on the perfect crystal, and any on an element, but not those behind its hull of competing phases."]}}